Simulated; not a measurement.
{"formula": "Ga3AlO6", "space_group": "P-1", "property": "point defect", "of": {"defect": "Mg on Al's site"}, "method": {"name": "HSE06 supercell at one k-point, with the atoms held where r²SCAN left them after a search in PBEsol, and corrected for its size", "program": "VASP 6.6.1, with our DFT code for the band gap and the permittivities, and pydefect 0.10.1 for the correction", "known_error": "Only two deep acceptors' levels were checked, which were 0.06 and 0.13 eV deeper than measured; it binds localised holes less deeply than our study in r²SCAN, by up to 2 eV in the widest gaps."}, "notes": ["Charges from +1 to −1 were calculated, in a supercell of 100 atoms whose images lie 10.4 Å apart. There, at one mean-value k-point, away from Γ, VASP relaxed seven defect structures with PBEsol, and then, with r²SCAN, the best at each charge that the defect held. A relaxation stops, often at its first step in the second functional, once it is predicted to gain under 4 meV more in the first or 8 meV in the second, and that gain is counted. One that runs out of steps may have up to 50 meV left. The size correction (after Kumagai and Oba) uses a static permittivity of 9.2 to 11.9 by axis.", "Only the nearest neighbours are listed, so longer bonds may be left out.", "The remaining notes are on the crystal's structure and ground state.", "The gap in r²SCAN is typically 20 to 30% too narrow, by our tests."], "caution": "Some of these results are doubtful; see the notes after them.", "structure": {"cell": {"a": 6.001, "b": 6.244, "c": 6.498, "alpha": 71.31, "beta": 62.51, "gamma": 76.06}, "sites": [["Ga", "2i", 0.0764, 0.3186, 0.1892], ["Ga", "2i", 0.1054, 0.1787, 0.7049], ["Ga", "2i", 0.401, 0.8149, 0.2957], ["Al", "2i", 0.4206, 0.6808, 0.8207], ["O", "2i", 0.0618, 0.6551, 0.0613], ["O", "2i", 0.1294, 0.9929, 0.248], ["O", "2i", 0.2335, 0.3286, 0.3884], ["O", "2i", 0.2851, 0.6709, 0.6145], ["O", "2i", 0.3706, 0.998, 0.7633], ["O", "2i", 0.4497, 0.352, 0.9365]], "relaxed_in": "r²SCAN", "starting_structure": "an ordered model of a disordered alloy, made by putting other elements into a structure from the Materials Project or the Crystallography Open Database and relaxing it with the learned potential PET-OMat"}, "values": {"host_band_gap_eV": 4.63, "stable_charges": [0, -1], "further_charges_may_be_stable": true, "transition_levels": [{"charges": "0/-1", "above_valence_band_eV": 0.71, "below_conduction_band_eV": 3.92}]}, "ground_state": {"method": "r²SCAN", "program": "our DFT code", "energy_above_hull_meV_per_atom": 3, "magnetic_order": "none"}, "notes_on_the_results": {"notes": ["VASP then ran HSE06 on three of the defect's structures and on the perfect cell, with the atoms held. Those are the states that were stable in r²SCAN or might become so, and the hybrid hasn't tested any other charge. The valence-band top is the perfect cell's highest level, moved by r²SCAN's step from its k-point to the true top, and the gap of 4.6 eV is HSE06's by our DFT code.", "As the Fermi level rises through the gap, the defect's charge goes from 0 to −1. (0/−1) lies 0.71 eV above the valence-band top and 3.92 eV below the conduction-band bottom. No positive state was found to be stable in the gap (but no starting structure put a second hole into the first one's distortion).", "Counting from the valence-band top, the study from r²SCAN's energies, in the same gap, has (0/−1) at 1.29 eV. That study's energy at a charge of 0 isn't plain r²SCAN's, whose self-interaction tends to spread a carrier. The trapped hole's energy is taken from its orbital, as calculated in the same structure without that carrier.", "At a charge of −1, it has 6 O at 1.97 to 2.13 Å, where Al had 6 O at 1.87 to 2.00 Å. At a charge of 0, with one unpaired electron and 62% of the atoms' spin on one O, it has 6 O at 2.00 to 2.11 Å, where Al had 6 O at 1.87 to 2.00 Å.", "With self-interaction taken out, the study in r²SCAN traps a hole 1.29 eV from the valence-band top, at a charge of 0. Methods can differ by half an eV or more on such a carrier, even on one structure.", "HSE06 often makes so wide a gap too narrow, by a few tenths of an eV or, in the widest, by over 2 eV, so levels may lie further from one edge or both than is given, and one just inside the true gap may be missed."]}, "run_times": {"this_property": ["Our DFT code, r²SCAN single point (20 atoms, 48 k-points): 13 s on 4 vCPUs (AMD EPYC).", "Our DFT code, HSE06 single point with band energies (20 atoms, 3×3×3 k-mesh, bands at 2 k-points): 47 s on 16 vCPUs (AMD EPYC).", "Our DFT code, r²SCAN single point with band energies (20 atoms, 100 k-points, bands at 4 k-points): 10 s on 16 vCPUs (AMD EPYC).", "Our DFT code, r²SCAN DFPT Γ-point phonons, permittivity and Born charges with their ground state (20 atoms, 48 k-points, further k-points of its own for the field's response): 53 s on 16 vCPUs (AMD EPYC).", "pydefect, finite-size charge corrections, 16 runs: 2 to 4 s each on 4 vCPUs, summing to 52 s.", "Its runs, timed or not, include those on the perfect crystal, and the semilocal search for the defect's structures."]}}